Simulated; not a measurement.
{"formula": "Mg3Rh3In2", "space_group": "Pmmm", "property": "electric field gradients and quadrupole couplings", "method": {"name": "r²SCAN", "program": "dft", "known_error": "In our tests on 74 crystals, 83 quadrupole couplings of various elements lay typically 10% from the measured ones, and within 25% four times in five, though small ones can be far off."}, "notes": ["The gradients are for atoms at rest. Vzz is the tensor's principal value of largest size. A coupling is the size of eQVzz/h, for the isotope's tabulated quadrupole moment Q (Stone, IAEA, INDC(NDS)-0833, 2021). A site's number counts its element's sites in the structure's order.", "Spin–orbit coupling is left out, which can move the gradients at and beside In. In our tests it moved some heavy elements' by next to nothing, and Bi's in Bi₂Se₃ by over half."], "structure": {"cell": {"a": 4.31, "b": 4.364, "c": 7.107}, "sites": [["Mg", "1a", 0, 0, 0], ["Mg", "2s", 0.5, 0, 0.2783], ["Rh", "1c", 0, 0, 0.5], ["Rh", "1f", 0.5, 0.5, 0], ["Rh", "1h", 0.5, 0.5, 0.5], ["In", "2r", 0, 0.5, 0.2654]], "relaxed_in": "r²SCAN", "starting_structure": "a calculated one from the Alexandria database"}, "values": {"sites": {"Mg1": {"Vzz_1e21_V_per_m2": 1.0, "asymmetry": 0.05, "isotope": "25Mg", "quadrupole_coupling_size_MHz": 4.82, "highest_NQR_line_MHz": 1.44}, "Mg2": {"Vzz_1e21_V_per_m2": 0.44, "asymmetry": 0.62, "isotope": "25Mg", "quadrupole_coupling_size_MHz": 2.12, "highest_NQR_line_MHz": 0.597}, "Rh1": {"Vzz_1e21_V_per_m2": 4.95, "asymmetry": 0.05}, "Rh2": {"Vzz_1e21_V_per_m2": -0.92, "asymmetry": 0.78}, "Rh3": {"Vzz_1e21_V_per_m2": 3.83, "asymmetry": 0.16}, "In": {"Vzz_1e21_V_per_m2": -3.22, "asymmetry": 0.38, "Vzz_axis": "along a", "isotope": "115In", "quadrupole_coupling_size_MHz": 60.1, "highest_NQR_line_MHz": 9.9}}}, "ground_state": {"method": "r²SCAN", "program": "dft", "energy_above_hull_meV_per_atom": 52, "magnetic_order": "none"}, "notes_on_the_results": {"notes": ["By Löwdin's projections, In's p orbital along the axis of Vzz holds 0.93 electrons, and the two across it 0.90 each on average. These counts move charge from anions to cations, so they compare only between sites with like neighbours, and to about 0.03 electron. In our tests an imbalance of under 0.2 electron followed the gradient poorly.", "At Mg1, Mg2, Rh1, Rh2 and Rh3, a coarser mesh of k-points may change the gradient by up to a quarter, or by 0.04 × 10²¹ V/m² where it is small."]}, "run_times": {"this_property": ["r²SCAN single point with electric field gradients, 2 runs (8 atoms): 7 s (1,452 k-points) and 34 s (2,912 k-points) on 16 vCPUs.", "r²SCAN single point (8 atoms, 640 k-points): 45 s on 4 vCPUs (Intel Xeon).", "Together these used 14 vCPU-minutes."]}}